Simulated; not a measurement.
{"step": "Ru(acac)(CO)2* → Ru(acac)(CO)* + CO*", "abbreviations": {"acac": "acetylacetonate, C5H7O2"}, "face": "Ru(10-15)", "about": "Part of a network of reactions for the thermal atomic layer deposition of Ru on itself. The slab was cut from the crystal at rev-vdW-DF2's lattice (a = 2.711, c = 4.276 Å), and is 7.2 Å thick, with its lowest 50% of atoms held. It has narrow (0001) terraces, between steps of both close-packed sorts. In rev-vdW-DF2's tests of this slab with Cl, CO and an adatom, a finer k-mesh than the energies' moved an energy of adsorption by up to 0.01 eV (0.6%), a wider cell (where the site was the same) by 0.01 eV (0.6%), and more held layers by 0.13 eV (7.0%), where the percentages are of those energies' mean size.", "method": "Plane-wave PAW DFT in our DFT code. rev-vdW-DF2 made the structures and vibrations, from starts that learned potentials proposed, and r²SCAN+rVV10, optB88-vdW and RPBE are single points on those structures. optB88-vdW is close kin to rev-vdW-DF2, so their agreement shows little, and RPBE has no dispersion, so it binds large fragments too weakly. A star marks what is adsorbed. Each fragment is alone in its cell on a clean face, where a film that grows is crowded and rough. Energies are electronic, with no zero-point energy unless they say so. The slab is Ru100, with its lowest 50 atoms held, in a cell of 1.69 nm² by 25 Å, with a dipole correction. Its k-mesh is 2×2 shifted for structures and 2×2 shifted for energies, which are extrapolated from a Gaussian smearing of 0.2 eV. Each energy had a search for lower electronic states. rev-vdW-DF2's also tested for a magnet, and the other methods have spin only where it found one. Wavenumbers are with the slab held still, so by the reduced mass the stretch of a bond to one of its atoms is too low, by up to about half where that atom is much the lighter. Reactants and products are each at their lowest found, and apart, from runs that aren't among those timed here. Atoms count as bonded within 1.22 times the sum of their covalent radii plus 0.1 Å, and hollows of different stacking aren't told apart.", "search": "The learned potential PET-MAD began 18 scans and 40 guesses with the bonds half made, and refined the lowest, which it also tried at 24 other places. Another learned potential climbed from 32 copies of the lowest tops. DFT tried 3 of the lowest paths, and a lower one may exist. Moves between sites and conformers are taken to be faster than the step. One calculator jumped between all these structures, which is the likely cause of any warning on its trajectory's energy.", "known_errors": ["Against 15 barriers of small molecules on Ru, Rh, Ir and NiAl, derived from measurements (three are those of functionals that match molecular beams, one of them RPBE), the mean absolute error was 0.41 eV (46% of the mean size) in rev-vdW-DF2, 0.50 (55%) in r²SCAN+rVV10, 0.35 (39%) in optB88-vdW and 0.16 (18%) in RPBE. On average rev-vdW-DF2 put the 7 from the gas 0.56 eV (77%) too low, the 5 splittings on the surface 0.29 eV (31%) too low and the 3 recombinations 0.28 eV (22%) too high. In rev-vdW-DF2, 29 differences between them of over 0.2 eV (0.87 on average) were 58% off, and 86% had the right sign. So rev-vdW-DF2 missed our pass mark (0.2 eV and 25%, with differences under 50% off and 85% right in sign). RPBE met it. Trends between faces are barely tested. No measured case had a halogen, a precursor or a large ligand, or was on Mo or a silicide.", "In all 26 whole reactions that were checked against tabulated enthalpies (of metal halides, carbonyls and RuO₄), all four methods put the way from the gaseous precursor to the film too far uphill, by a mean 1.6 to 1.9 eV a molecule (47% to 57% of the mean size). Their spread doesn't show this error, and how it's shared among the steps is unknown.", "A random 162 steps were searched again on PET-MAD alone, about three times as hard and from another seed. In rev-vdW-DF2 its top was over 0.1 eV lower (about 14% of a typical barrier) in 24, and that much higher in 11. Only 10 of the lower ones were converged saddles that lead to the products, and those were at most 0.5 eV lower.", "As a test of the program alone, VASP made r²SCAN+rVV10 single points on the same structures for 1099 steps of smaller fragments without spin. Its barriers differed from our DFT code's by a mean 0.004 eV (0.6% of their mean size), and by at most 0.03."], "outcome": "The top is a saddle that was converged on DFT's forces, with a negative curvature along its mode. DFT relaxations from its two sides gave the structures before and after it. Those could stop at 0.05 eV/Å, so either may be a shelf and no true minimum.", "top_above_the_reactants_eV": {"r²SCAN+rVV10": 0.21, "optB88-vdW": 0.34, "RPBE": 0.68}, "reaction_energy_eV": {"rev-vdW-DF2": -0.59, "r²SCAN+rVV10": -0.66, "optB88-vdW": -0.44, "RPBE": -0.28, "range": "0.38 eV, 77% of their mean size (0.22 eV without RPBE)", "signs": "agree"}, "rates": {"about": "By transition-state theory, at kT/h over the highest in free energy of the top and the two sides, with no tunnelling, diffusion or count of equivalent paths. Where two fragments meet, a constant is per site, and is to be multiplied by both coverages. The adsorbate's atoms vibrate harmonically on a rigid slab, with imaginary modes and those under 50 cm⁻¹ raised to that, which understates the entropy of what is loosely bound.", "°C": [200, 300, 400], "forward": {"rev-vdW-DF2_zero_point_change_to_the_top_eV": -0.05, "rev-vdW-DF2_prefactor_over_the_top_at_300_°C_per_s": "1.3e+11", "log10_rate_constant_per_s": {"rev-vdW-DF2": [8.8, 9.2, 9.5], "r²SCAN+rVV10": [9.4, 9.7, 9.9], "optB88-vdW": [8.1, 8.6, 9.0], "RPBE": [4.4, 5.6, 6.4], "range": [5.0, 4.1, 3.5], "range_without_RPBE": [1.3, 1.1, 0.9]}}, "backward": {"rev-vdW-DF2_zero_point_change_to_the_top_eV": -0.01, "rev-vdW-DF2_prefactor_over_the_top_at_300_°C_per_s": "1.5e+12", "log10_rate_constant_per_s": {"rev-vdW-DF2": [3.1, 4.7, 5.8], "r²SCAN+rVV10": [3.1, 4.6, 5.8], "optB88-vdW": [4.0, 5.4, 6.4], "RPBE": [2.1, 3.8, 5.1], "range": [1.9, 1.6, 1.3], "range_without_RPBE": [0.9, 0.8, 0.6]}}}, "in_rev-vdW-DF2": {"apart": {"Ru(acac)(CO)2*": "Ru to 5 Ru; C to 1 Ru (×3); O to 1 Ru (×2)", "Ru(acac)(CO)*": "Ru to 5 Ru; C to 1 Ru (×2); O to 1 Ru (×2); C to 2 Ru", "CO*": "C to 3 Ru; O to 2 Ru"}, "along_the_path": {"before": {"eV_against_the_top_on_the_structures_mesh": -0.06, "parting_Ru1–C18_Å": 2.1, "bonded": "Ru to 5 Ru; C to 1 Ru (×5); O to 1 Ru (×3)"}, "top": {"eV_against_the_top_on_the_structures_mesh": 0.0, "parting_Ru1–C18_Å": 2.62, "bonded": "Ru to 5 Ru; C to 1 Ru (×5); O to 1 Ru (×3)"}, "after": {"eV_against_the_top_on_the_structures_mesh": -0.06, "parting_Ru1–C18_Å": 3.5, "bonded": "Ru to 5 Ru; C to 1 Ru (×4); O to 1 Ru (×3); C to 2 Ru"}}, "at_the_top": {"bonds_to_the_slab_Å": {"Ru1–Ru(s)": [2.57, 2.71, 2.8, 2.99, 3.06], "C6–Ru(s)": [2.21], "O7–Ru(s)": [2.13], "C8–Ru(s)": [2.3], "C10–Ru(s)": [2.26], "O15–Ru(s)": [2.19], "C16–Ru(s)": [2.01], "O17–Ru(s)": [2.28], "C18–Ru(s)": [1.89]}, "own_bonds_Å": {"C2–C6": 1.51, "Ru1–O7": 2.15, "C6–O7": 1.41, "C6–C8": 1.47, "C8–C10": 1.44, "C10–C11": 1.51, "Ru1–O15": 2.22, "C10–O15": 1.38, "Ru1–C16": 1.92, "C16–O17": 1.23, "C18–O19": 1.17}, "bader_charge_e": -1.39, "bader_charges_e": {"Ru1": 0.64, "C2": 0.03, "C6": 0.38, "O7": -1.02, "C8": -0.13, "C10": 0.46, "C11": 0.02, "O15": -1.02, "C16": 0.56, "O17": -1.09, "C18": 0.77, "O19": -1.11}, "work_function_eV": {"clean": 4.87, "with_it": 4.68}, "d_band_centre_of_the_bonded_atoms_when_clean_eV": -1.43, "largest_move_of_a_slab_atom_Å": 0.21, "wavenumbers_cm-1": "58i 40 59 95 107 125 136 142 158 187 210 221 240 248 252 264 293 294 328 355 374 375 396 419 448 469 480 485 535 631 784 800 838 927 976 986 991 1044 1136 1188 1242 1342 1345 1378 1396 1412 1422 1430 1503 1861 2739 2902 2925 2973 3013 3023 3039", "structure_Å": "Ru1 0.00 0.00 0.88; C2 -1.47 -3.54 2.81; H3 -2.33 -4.10 3.20; H4 -0.72 -4.26 2.44; H5 -1.02 -2.97 3.64; C6 -1.89 -2.59 1.71; O7 -0.77 -2.00 1.09; C8 -3.03 -1.71 1.97; H9 -3.75 -2.12 2.68; C10 -3.12 -0.29 1.77; C11 -4.09 0.50 2.63; H12 -4.47 1.39 2.07; H13 -4.93 -0.11 2.97; H14 -3.56 0.92 3.50; O15 -2.13 0.51 1.27; C16 0.22 1.87 1.24; O17 -0.27 2.91 1.68; C18 2.29 -0.94 1.76; O19 2.07 -1.24 2.87; Ru(s) -0.37 0.79 -1.54; Ru(s) 0.94 -1.60 -1.55; Ru(s) -1.62 -1.53 -0.81; Ru(s) 1.68 1.86 -0.14; Ru(s) 2.79 -0.58 -0.04; Ru(s) -2.87 -3.65 0.04; Ru(s) -4.19 -1.27 0.04; Ru(s) -2.93 0.89 -0.73; Ru(s) 0.36 4.21 -0.08"}}, "notes": ["Whatever has over nine atoms other than H is in a wider cell than the rest. Each energy is taken against its own cell's clean slab."], "run_times": ["a search for a fragment's poses with the learned potential PET-MAD (119 atoms): 1,414 s on 16 vCPUs (AMD EPYC).", "a search for a step's saddles with the learned potential PET-MAD (119 atoms): 1,232 s on 16 vCPUs (AMD EPYC).", "rev-vdW-DF2 search for a saddle and its ends in our DFT code, with the learned potential PET-MAD choosing the steps, 2 runs (119 atoms): 730 to 2,227 s each on 16 vCPUs (AMD EPYC).", "rev-vdW-DF2 relaxation of a slab in our DFT code (100 atoms): 60 s on 16 vCPUs (AMD EPYC).", "rev-vdW-DF2 single point on a slab in our DFT code, with a search for lower electronic states, 3 runs (100 to 119 atoms): 44 to 722 s each on 16 vCPUs (AMD EPYC).", "r²SCAN+rVV10 single point on a slab in our DFT code, with a search for lower electronic states, 2 runs (100 to 119 atoms): 226 to 404 s each on 16 vCPUs (AMD EPYC).", "optB88-vdW single point on a slab in our DFT code, with a search for lower electronic states, 2 runs (100 to 119 atoms): 54 to 134 s each on 16 vCPUs (AMD EPYC, Intel Xeon).", "RPBE single point on a slab in our DFT code, with a search for lower electronic states, 2 runs (100 to 119 atoms): 59 to 65 s each on 16 vCPUs (AMD EPYC, Intel Xeon).", "searches for saddles and their ends with a learned potential, and not DFT (119 atoms): 46 s on one shared H100.", "rev-vdW-DF2 force constants of an adsorbate by finite differences in our DFT code, 4 runs (119 atoms): 934 to 1,750 s each on 16 vCPUs (AMD EPYC, Intel Xeon)."]}